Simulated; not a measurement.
{"formula": "KLuP2O7", "space_group": "P2_1/c", "property": "spin–orbit splittings at the band edges", "method": {"name": "r²SCAN with spin–orbit coupling", "program": "dft", "known_error": "In our tests on 11 semiconductors with no atom heavier than tellurium, r²SCAN's split-off energies were typically 5% under the measured ones (in Carrier and Wei, arXiv:cond-mat/0403409), while its gaps are usually too narrow, and its spin splittings have had only one test against measurement (Sakano et al., arXiv:1205.3005)."}, "notes": ["The bands, and so the gap, were made self-consistent with spin–orbit coupling, with no atom moved.", "The crystal has an inversion, which with time reversal keeps every level twofold, so no band's spins are split.", "r²SCAN puts lutetium's filled 4f level too high, so it may form the valence top here or mix into it, where a real crystal's doesn't.", "Coordinates of k are in the reciprocal axes of the conventional cell.", "The remaining notes are on the crystal's structure and ground state.", "The gap in r²SCAN is typically 20 to 30% too narrow, by our tests."], "values": {"r²SCAN_gap_without_the_coupling_eV": 5.81, "r²SCAN_gap_with_the_coupling_eV": 5.77, "valence_top_at": "near k = (0.46, 0, 0.04)", "conduction_bottom_at": "Γ", "valence_spin_splitting_meV": 0, "valence_spin_splitting_coefficient_α_eV_Å": 0, "conduction_spin_splitting_meV": 0, "conduction_spin_splitting_coefficient_α_eV_Å": 0}, "structure": {"cell": {"a": 7.559, "b": 10.808, "c": 8.566, "beta": 107.11}, "sites": [["K", "4e", 0.1727, 0.179, 0.0682], ["Lu", "4e", 0.2329, 0.5961, 0.2538], ["P", "4e", 0.1298, 0.6022, 0.815], ["P", "4e", 0.4441, 0.6428, 0.6934], ["O", "4e", 0.0116, -0.0004, 0.2122], ["O", "4e", 0.0708, 0.7294, 0.7404], ["O", "4e", 0.1337, 0.5965, 0.9913], ["O", "4e", 0.3384, 0.5764, 0.8104], ["O", "4e", 0.3306, 0.6141, 0.52], ["O", "4e", 0.3653, 0.0841, 0.7601], ["O", "4e", 0.4584, 0.7205, 0.2371]], "relaxed_in": "r²SCAN", "starting_structure": "a calculated one from the Materials Project"}, "ground_state": {"method": "r²SCAN", "program": "dft", "energy_above_hull_meV_per_atom": 0, "magnetic_order": "none"}, "notes_on_the_results": {"notes": ["Without the coupling, neither edge is a threefold level that lies clear of the other bands, so no split-off energy is given."]}, "run_times": {"this_property": ["r²SCAN+SOC single point with band energies (44 atoms, 20 k-points, with a search for the band edges over many further k-points): 69 s on 16 vCPUs (AMD EPYC)."]}}